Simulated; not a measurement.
{"formula": "La2Pd6BSb", "space_group": "R-3m", "property": "Mössbauer parameters", "of": {"nucleus": "121Sb"}, "method": {"name": "r²SCAN", "program": "dft", "known_error": "In our tests its isomer shifts missed 16 measured ones by 0.5 mm/s on average, and its quadrupole couplings missed 83 measured ones of various elements, three of them Sb's, by 10% in the median."}, "notes": ["The parameters are for atoms at rest. Velocities are for the γ ray of 37.13 keV. The coupling is eQVzz, for the ground level's tabulated quadrupole moment Q of −543 mb (Stone, IAEA, INDC(NDS)-0833, 2021).", "The isomer shift is against InSb, from the density at the nucleus by a straight line that is fitted to the measured shifts of 16 sites. In our tests that line put InSb itself at +0.47 mm/s, and not at zero. How well it ranks similar crystals hasn't been tested.", "Spin–orbit coupling is left out, which can move the gradients at and beside Sb. In our tests it moved some heavy elements' by next to nothing, and Bi's in Bi₂Se₃ by over half."], "values": {"sites": {"Sb": {"isomer_shift_mm_per_s": 2.62, "quadrupole_coupling_mm_per_s": -0.99, "Vzz_1e21_V_per_m2": 2.26, "asymmetry": 0, "Vzz_axis": "along c"}}}, "structure": {"cell": {"a": 5.796, "c": 20.06}, "sites": [["La", "6c", 0, 0, 0.2303], ["Pd", "18h", 0.1646, 0.8354, 0.6071], ["B", "3a", 0, 0, 0], ["Sb", "3b", 0, 0, 0.5]], "relaxed_in": "r²SCAN", "starting_structure": "a calculated one from the Alexandria database"}, "ground_state": {"method": "r²SCAN", "program": "dft", "energy_above_hull_meV_per_atom": 27, "magnetic_order": "none"}, "notes_on_the_results": {"notes": ["By Löwdin's projections, Sb's valence shell holds 1.48 s and 3.73 p electrons, of which the p orbital along the axis of Vzz holds 1.22 electrons, and the two across it 1.26 each on average. These counts move charge from anions to cations, so they compare only between sites with like neighbours, and to about 0.03 electron. In our tests an imbalance of under 0.2 electron followed the gradient poorly. In a few test crystals an s electron was worth about −19 mm/s of shift, and a p electron +1."]}, "run_times": {"this_property": ["r²SCAN single point with electric field gradients, 2 runs (10 atoms): 13 s (11×11×11 k-mesh) and 17 s (1,960 k-points) on 16 vCPUs (AMD EPYC).", "r²SCAN single point (10 atoms, 675 k-points): 36 s on 4 vCPUs (AMD EPYC).", "Together these used 10 vCPU-minutes."]}}